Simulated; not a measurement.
{"formula": "La6YSc", "space_group": "P4/mmm", "property": "orbital make-up of the electronic states", "method": {"name": "r²SCAN, with Löwdin's projections of the states", "program": "our DFT code", "known_error": "In our tests on 61 crystals, our DFT code and VASP agreed within 0.05 eV on a centre and 1 point on a share nine times in ten, but another choice of orbitals often changes a share by 10 to 60% of itself, and typically moves a centre by 0.1 eV, or by 0.3 for an early metal's d and 0.7 for a metal's p."}, "notes": ["Our DFT code projects the states on free atoms' orbitals, made orthogonal by Löwdin's method, and our own script averages over energy, so counts and shares are approximate."], "caution": "The crystal's structure or ground state is in some doubt; see the notes after the results.", "values": {"filled_shells": null, "shares_at_the_fermi_level_percent": null}, "structure": {"cell": {"a": 5.222, "c": 10.378}, "sites": [["La", "1a", 0, 0, 0], ["La", "1b", 0, 0, 0.5], ["La", "4i", 0, 0.5, 0.253], ["Y", "1c", 0.5, 0.5, 0], ["Sc", "1d", 0.5, 0.5, 0.5]], "relaxed_in": "r²SCAN", "starting_structure": "a calculated one from the Alexandria database"}, "ground_state": {"method": "r²SCAN", "program": "our DFT code", "energy_above_hull_meV_per_atom": 31, "magnetic_order": "antiferromagnetic"}, "notes_on_the_results": {"notes": ["A run for this analysis departs from the ground state's: a moment differs by 0.61 μB. So one of the two isn't converged, or they are in different states. For that reason its figures, which follow, don't count as the crystal's values. Filled states per atom, of the shells that this analysis covers, with their centre, and in brackets their mean energies around the 10% and the 90% mark: La 5d, 2.4 electrons at −0.88 eV (−1.87 to −0.21); La 4f, 0.1 electrons at −0.53 eV (−1.33 to −0.09); Y 4d, 1.7 electrons at −0.80 eV (−1.49 to −0.19); Sc 3d, 1.5 electrons at −0.66 eV (−1.33 to −0.14). Energies are from the Fermi level, and states are counted down to −12 eV, or −17 for La 5d, Y 4d and Sc 3d. A shell may have gaps between its marks, and a little weight in a distant band can pull either one far out. The d shells of La, Y and Sc are wide enough to take in part of their neighbours' states, so their counts can be too high. The f shell of La is empty in the free atom, so what is counted in it is mixed in from other states, and depends much on the projection.", "A run for this analysis departs from the ground state's: a moment differs by 0.61 μB. So one of the two isn't converged, or they are in different states. For that reason its figures, which follow, don't count as the crystal's values. States at the Fermi level, per eV and per atom of each element: La 5d 1.003, La 4f 0.103, Y 4d 0.903 and Sc 3d 1.029. So the states there are 64% La 5d, 7% La 4f, 10% Y 4d, 11% Sc 3d and 9% in other orbitals. The d shells of La, Y and Sc are wide enough to take in part of their neighbours' states, so their shares can be too high. The f shell of La is empty in the free atom, so its share depends much on the projection. All the states, of both spins, per eV and atom: 1.178 at the Fermi level. Below it they average 1.372 over 0.3 eV and 1.547 over 1.5 eV, and above it 1.384 and 1.743. Within 1.5 eV of the Fermi level, and averaged over about 0.1 eV, that density is highest (2.25) at +0.95 eV. It is lowest (1.12) at the lower end of that range.", "The remaining notes are on the crystal's structure and ground state.", "Only some starts reach its moments, and DFT often gives such a metal moments that the real one lacks, so this one's may not be real."]}, "run_times": {"this_property": ["Our DFT code, r²SCAN single point with density of states, 4 runs (16 atoms, 676-point k-mesh for the density of states, spin-polarised): from 98 s (147 k-points) to 2.6 min (300 k-points) on 16 vCPUs (AMD EPYC), summing to 8.4 min."]}}